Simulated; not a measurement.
{"formula": "GdIrGe", "space_group": "Pnma", "property": "altermagnetism and spin splitting", "method": {"name": "r²SCAN", "program": "dft", "known_error": "Its classing of a given order agreed with a second analysis for all 137 antiferromagnets in our tests, so it is as sure as the calculated order and structure."}, "notes": ["The values leave out spin–orbit coupling.", "The remaining notes are on the crystal's structure and ground state.", "r²SCAN can choose the wrong magnetic order in a metal."], "structure": {"cell": {"a": 6.979, "b": 4.344, "c": 7.538}, "sites": [["Gd", "4c", 0.0015, 0.25, 0.1912], ["Ir", "4c", 0.3413, 0.25, 0.9314], ["Ge", "4c", 0.2032, 0.25, 0.607]], "relaxed_in": "r²SCAN", "starting_structure": "a calculated one from the Materials Project"}, "values": {"is_altermagnet": false, "largest_spin_moment_within_a_sphere_μB": 7.07, "best_other_order_less_best_altermagnet_meV_per_magnetic_atom": -5.5}, "ground_state": {"method": "r²SCAN", "program": "dft", "energy_above_hull_meV_per_atom": 0, "magnetic_order": "antiferromagnetic"}, "notes_on_the_results": {"notes": ["In the calculated order, spins are opposed in 1/4 of the Gd–Gd pairs at 3.60 Å and in all at 4.34 Å. The real crystal's pattern can be another.", "It isn't an altermagnet, since a translation takes one spin's atoms to the other's, which makes the two spins' bands the same at every k-point. Of the orders that were searched, the best altermagnet lies 5.5 meV per Gd higher. That compares the best order of each sort on the structure and k-points of the search's rougher runs, and so leaves out what each gains by relaxing."]}}